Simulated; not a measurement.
{"formula": "Cu2HgSnSeS3", "space_group": "Cm", "property": "dielectric response", "method": {"name": "r²SCAN perturbation theory, at 0 K", "program": "dft", "known_error": "In our tests against measurements, in r²SCAN, electronic permittivities were typically 5% off (81 crystals)."}, "notes": ["HSE06, or a U, can also open a gap in a crystal that is really a metal, and an insulator's response then doesn't apply to it.", "The remaining notes are on the crystal's structure and ground state.", "The ground state's two gaps alone don't show whether spin–orbit coupling has inverted the bands.", "r²SCAN puts Cu's and Ag's filled d levels too high, so such a compound's gap is typically 0.6 to 1.1 eV too narrow, and can close."], "structure": {"cell": {"a": 7.993, "b": 7.996, "c": 6.811, "beta": 125.59}, "sites": [["Cu", "4b", 0, 0.2354, 0], ["Hg", "2a", 0.4927, 0, 0.4815], ["Sn", "2a", 0.9855, 0, 0.4834], ["Se", "2a", 0.3779, 0, 0.7762], ["S", "2a", 0.8892, 0, 0.7654], ["S", "4b", 0.351, 0.2607, 0.2053]], "relaxed_in": "r²SCAN", "starting_structure": "a calculated one from the Open Quantum Materials Database"}, "values": {"static_permittivity": null, "electronic_permittivity": null, "ionic_permittivity": null, "refractive_index": null, "principal_refractive_indices": null, "birefringence": null, "reflectance_below_the_gap": null, "electronic_polarisability_Å3_per_formula_unit": null, "static_permittivity_tensor": null, "electronic_permittivity_tensor": null, "born_charges_e": null, "infrared_active_frequencies_cm-1": null, "permittivity_that_each_adds": null, "other_optical_frequencies_cm-1": null, "highest_polar_longitudinal_frequency_cm-1": null}, "ground_state": {"method": "r²SCAN", "program": "dft", "energy_above_hull_meV_per_atom": 26, "magnetic_order": "none"}, "notes_on_the_results": {"notes": ["No permittivity is given. In r²SCAN the crystal has no gap, so it screens a steady field completely.", "The crystal has no gap in r²SCAN, and a separate run found one of 0.62 eV in HSE06. Band gap in HSE06, with spin–orbit coupling: 0.61 eV, against 0.62 eV without it."]}}